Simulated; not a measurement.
{"formula": "Ti3Sn", "space_group": "Pm-3n", "property": "Bader charges", "method": {"name": "r²SCAN, with Bader's analysis of the density", "program": "our DFT code", "known_error": "In our tests on over 100 crystals, our DFT code's and VASP's mean charges of an element differed by 0.01 e in the median, and by about 0.3 e at most, in perchlorates, where our DFT code's match a calculation with all the electrons."}, "notes": ["A Bader charge is not an oxidation state: in a salt it's usually smaller, and in an alloy it also counts how the atoms share the space.", "Our own script averages the atoms' charges, and gives any maximum of the density on a bond between two like atoms of a non-metal or metalloid to those atoms.", "Electrons between the atoms, as in an electride, count as an atom's unless the density has a maximum there.", "The values leave out spin–orbit coupling.", "The remaining notes are on the crystal's structure and ground state.", "r²SCAN can give a metal moments that are too large, or that the real one lacks, and can choose the wrong order."], "structure": {"cell": {"a": 5.269}, "sites": [["Ti", "6c", 0.25, 0, 0.5], ["Sn", "2a", 0, 0, 0]], "relaxed_in": "r²SCAN", "starting_structure": "a calculated one from the Alexandria database"}, "values": {"mean_charges_e": {"Ti": 0.6, "Sn": -1.8}, "mean_basin_volumes_Å3": {"Ti": 14.7, "Sn": 29.0}}, "ground_state": {"method": "r²SCAN", "program": "our DFT code", "energy_above_hull_meV_per_atom": 0, "magnetic_order": "ferromagnetic"}, "run_times": {"this_property": ["Our DFT code, r²SCAN single point with Bader charges (8 atoms, 864 k-points, spin-polarised): 4.7 min on 4 vCPUs (Intel Xeon)."]}}